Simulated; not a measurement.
{"formula": "MnCuZnGa", "space_group": "F-43m", "property": "Bader charges", "method": {"name": "r²SCAN, with Bader's analysis of the density", "program": "our DFT code", "known_error": "In our tests on over 100 crystals, our DFT code's and VASP's mean charges of an element differed by 0.01 e in the median, and by about 0.3 e at most, in perchlorates, where our DFT code's match a calculation with all the electrons."}, "notes": ["A Bader charge is not an oxidation state: in a salt it's usually smaller, and in an alloy it also counts how the atoms share the space.", "Our own script averages the atoms' charges, and gives any maximum of the density on a bond between two like atoms of a non-metal or metalloid to those atoms.", "Electrons between the atoms, as in an electride, count as an atom's unless the density has a maximum there.", "The remaining notes are on the crystal's structure and ground state.", "r²SCAN can give a metal moments that are too large, or that the real one lacks, and can choose the wrong order."], "structure": {"cell": {"a": 6.002}, "sites": [["Mn", "4a", 0, 0, 0], ["Cu", "4b", 0.5, 0.5, 0.5], ["Zn", "4c", 0.25, 0.25, 0.25], ["Ga", "4d", 0.75, 0.75, 0.75]], "relaxed_in": "r²SCAN", "starting_structure": "a calculated one from the Open Quantum Materials Database"}, "values": {"mean_charges_e": {"Mn": 0.46, "Cu": -0.21, "Zn": -0.04, "Ga": -0.21}, "mean_basin_volumes_Å3": {"Mn": 12.3, "Cu": 13.2, "Zn": 13.4, "Ga": 15.2}}, "ground_state": {"method": "r²SCAN", "program": "our DFT code", "energy_above_hull_meV_per_atom": 82, "magnetic_order": "ferromagnetic"}, "run_times": {"this_property": ["Our DFT code, r²SCAN single point with Bader charges (4 atoms, 16×16×16 k-mesh, spin-polarised): 94 s on 4 vCPUs (Intel Xeon)."]}}